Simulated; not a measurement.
{"formula": "Ba3AlP3", "space_group": "Pnma", "property": "relaxed structure and formation energy", "method": {"name": "r²SCAN+rVV10", "program": "dft"}, "notes": ["The hull is built from a list of measured and predicted phases of these elements, in the same method. Most of those were relaxed by a learned potential and then loosely by DFT, which in a few left the potential's cell as it was.", "A label such as Ba1 counts that element's sites, in the structure's order.", "The formation energy is relative to bcc Ba, fcc Al and black P (measured enthalpies usually start from red P or else from white P, which lies higher)."], "caution": "Some of these results are doubtful; see the notes after them.", "values": {"formation_energy_eV_per_atom": -1.212, "energy_above_hull_meV_per_atom": 39, "cohesive_energy_eV_per_atom": 4.22, "band_gap_eV": 0.76, "gap_is_direct": false, "least_direct_gap_eV": 0.78, "density_g_per_cm3": 4.24, "volume_Å3_per_atom": 29.76, "magnetic_order": "none", "dimensions_of_bonding": 3, "is_polar": false, "nearest_neighbours_Å": {"Al–P": 2.38, "Ba–P": 3.12}, "neighbours": {"Ba1": "6 P at 3.17 to 3.46 Å [BaP₆ octahedron, angles 76 to 97°]", "Ba2 and Ba3": "5 P at 3.12 to 3.39 Å [distorted BaP₅ square pyramid; more P from 4.00 Å]", "Al": "4 P (1 at 2.38, 1 at 2.44 and 2 at 2.60 Å) [AlP₄ tetrahedron, angles 108 to 116°]", "P1": "2 Al at 2.60 Å (116° apart) and 5 Ba (1 at 3.13, 1 at 3.36 and 3 at 3.39 Å)", "P2": "1 Al at 2.38 Å and 5 Ba (2 at 3.12, 1 at 3.17 and 2 at 3.18 Å)", "P3": "1 Al at 2.44 Å and 6 Ba (2 at 3.13, 2 at 3.25 and 2 at 3.46 Å)"}, "shortest_distances_of_other_pairs_Å": {"Ba–Al": 3.43, "Ba–Ba": 3.77}, "lowest_mixture_of_other_formulas": [{"formula": "Ba3Al2P4", "space_group": "Pnma", "share_of_atoms": 0.643, "formation_energy_eV_per_atom": -1.192, "structure_is_from": "the Materials Project"}, {"formula": "Ba3P2", "space_group": "I-42d", "share_of_atoms": 0.357, "formation_energy_eV_per_atom": -1.259, "structure_is_from": "the Materials Project"}], "energy_above_that_mixture_meV_per_atom": 4}, "measured": ["Measured on Ba3AlP3 (Cmce): volume 30.23 Å³/atom (200 K, diffraction)."], "structure": {"cell": {"a": 13.628, "b": 4.409, "c": 13.87}, "sites": [["Ba", "4c", 0.0864, 0.25, 0.1055], ["Ba", "4c", 0.2756, 0.25, 0.3038], ["Ba", "4c", 0.3692, 0.25, 0.9977], ["Al", "4c", 0.0582, 0.25, 0.7069], ["P", "4c", 0.0296, 0.25, 0.3411], ["P", "4c", 0.0813, 0.25, 0.8773], ["P", "4c", 0.2199, 0.25, 0.6318]], "relaxed_in": "r²SCAN+rVV10", "before_relaxation": {"source": "a guess, made by putting other elements into a known structure and scaling its cell", "space_group": "Pnma", "cell": {"a": 12.986, "b": 4.53, "c": 14.386}, "sites": [["Ba", "4c", 0.0593, 0.25, 0.111], ["Ba", "4c", 0.2717, 0.25, 0.2796], ["Ba", "4c", 0.3492, 0.25, 0.996], ["Al", "4c", 0.0676, 0.25, 0.7032], ["P", "4c", 0.0394, 0.25, 0.3501], ["P", "4c", 0.1131, 0.25, 0.8894], ["P", "4c", 0.2555, 0.25, 0.6193]]}}, "notes_on_the_results": {"notes": ["DFT reaches this structure both by itself and after a learned potential has taken the relaxation's first steps. No distortion of lower symmetry was looked for, except any that an order of spins or orbitals brings, so the crystal may be unstable against one.", "The crystal's relaxation moved far from the starting structure.", "Through its 6 P, Ba1 shares a face with 1 Ba, edges with 6 Ba and 2 Al, and corners with 11 Ba (Ba–P–Ba 108 to 165°) and 3 Al. Through its 5 P, Ba2 shares a face with 1 Ba, edges with 4 Ba and 2 Al, and corners with 11 Ba (Ba–P–Ba 72 to 165°) and 2 Al. Through its 5 P, Ba3 shares edges with 6 Ba and 3 Al, and corners with 10 Ba (Ba–P–Ba 72 to 157°) and 2 Al. Through its 4 P, Al shares edges with 7 Ba, and corners with 7 Ba and 2 Al (Al–P–Al 116°).", "The crystal lies 39 meV per atom above another structure of this formula, a measured one (COD 1540504) in space group Cmce. That structure has a formation energy of −1.251 eV per atom and 30.2 Å³ per atom, and is listed with 28 atoms in its primitive cell. On its own mesh of k-points, that structure's gap is 0.9 eV in r²SCAN+rVV10 (a full calculation, which looks between those k-points, may find it up to 1 eV narrower, or closed).", "No moments survive from a start with parallel spins.", "The band gap is indirect, from a point near k = (0.23, 0.15, 0) to Γ. At their nearest, the two edges' k-points lie 0.24 Å⁻¹ apart. The least direct gap lies at Γ. Here k is in the reciprocal axes of the conventional cell.", "At its size, the gap in r²SCAN+rVV10 is typically 20 to 40% too narrow, by our tests, and can be under half the real one."], "on_the_method": {"known_error": "On compounds with a large volume per atom in our tests, it missed measured formation enthalpies by 0.06 eV per atom and volumes by 1.7% on average. Its competing phases and elements may have used any of our builds. Put on one zero, their energies agreed within 0.13 meV per atom in nine of ten, but about one magnetic run in fifty ended in another state."}}, "run_times": {"relaxation_and_ground_state": ["The learned potential PET-MAD, first guess at the structure, which DFT may not use (28 atoms): 13 s on 4 vCPUs (AMD EPYC).", "r²SCAN+rVV10 single point, 3 runs (28 atoms): from 13 s (12 k-points, spin-polarised) to 16 s (48 k-points) on 16 vCPUs (Intel Xeon), summing to 42 s.", "r²SCAN+rVV10 relaxation, 2 runs (28 atoms, 7 steps): 17 s (12 k-points) and 31 s (32 k-points) on 16 vCPUs (Intel Xeon).", "r²SCAN+rVV10 single point with band energies, 3 runs (28 atoms, 32 k-points): from 12 s (bands at 10 k-points) to 49 s (bands at 67 k-points) on 16 vCPUs (Intel Xeon), summing to 78 s.", "Together these used 46 vCPU-minutes."]}}